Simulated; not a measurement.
{"formula": "Pd2CuAu4", "space_group": "C2/m", "property": "optical response and colour of a metal", "method": {"name": "r²SCAN", "program": "dft", "known_error": "In our tests on 21 metals, its reflectance near 633 nm missed the measured one by 4 percentage points in the median, but by 19 to 28 in copper, TiN and AuAl₂, and in an earlier test by 38 in VN."}, "notes": ["The spectrum is that of independent particles, without local fields or spin–orbit coupling. The free electrons' damping isn't calculated, but taken as 0.1 eV. The transitions between bands are smeared by 0.1 eV, and their lifetimes, which would smooth peaks and dips, are left out.", "A reflectance is a flat surface's at normal incidence, and the colour is that of its mirror reflection in daylight. They and ε are means over polarisations. The film is free-standing and has that mean ε, and the sunlight is AM1.5G. The sphere is far smaller than the wavelength, and a value for a range is a mean over photon energy.", "r²SCAN puts the filled d bands of Au too high, so any transitions from them begin too low, in a true metal by some tenths of an eV.", "The lowest plasmon is taken as the first energy at which ε₁ rises through zero with an ε₂ under 2, or under 5 if that zero is sharp."], "structure": {"cell": {"a": 8.838, "b": 4.012, "c": 6.373, "beta": 99.15}, "sites": [["Pd", "4i", 0.4293, 0, 0.2812], ["Cu", "2a", 0, 0, 0], ["Au", "4i", 0.14, 0, 0.4218], ["Au", "4i", 0.2883, 0, 0.863]], "relaxed_in": "r²SCAN", "starting_structure": "a calculated one from the Alexandria database"}, "values": {"unscreened_plasma_energy_of_free_electrons_eV": 6.41, "least_unscreened_plasma_energy_over_polarisations_eV": 5.69, "polarisation_of_plasmon_and_onset": "in the direction in which the crystal conducts best", "lowest_plasmon_eV": null, "interband_onset_eV": null, "reflectance_percent": {"450 nm": 51, "550 nm": 57, "633 nm": 61, "650 nm": 62}, "permittivity_at_633_nm": {"ε1": -7.6, "ε2": 15}, "interband_ε2": {"0.5 eV": 39, "0.75 eV": 19, "1 eV": 18, "1.25 eV": 18, "1.5 eV": 17, "2 eV": 14, "3 eV": 10, "5 eV": 5.0}, "plasmonic_quality_−ε1/ε2_at_633_nm": 0.52, "colour_CIELAB": {"L*": 80, "a*": 1, "b*": 6, "C*": 6}, "sunlight_absorbed_by_an_opaque_piece_percent": 33, "daylight_through_a_10_nm_film_percent": 31, "width_of_hyperbolic_range_eV": 0.0, "absorption_of_a_small_sphere_in_water_um2_per_um3": {"400 to 700 nm": 21, "700 to 1350 nm": 5.3}, "mean_interband_ε2_from_800_to_2500_nm": 20}, "ground_state": {"method": "r²SCAN", "program": "dft", "energy_above_hull_meV_per_atom": 12, "magnetic_order": "none"}, "notes_on_the_results": {"notes": ["The free electrons' plasma energy is 6.41 eV (6.7 at 6° from a, 6.7 along b and 5.7 nearly perpendicular to the ab plane). The plasmon is given for light polarised in the direction in which the crystal conducts best. That polarisation's ε₁ first rises through zero at 5.46 eV, but with an ε₂ of 4.5 that is too damped to count as a plasmon. With such a loss a zero counts only if its width is under a fifth of its energy, and this one's width is more than that energy. That polarisation has no plasmon up to 24 eV.", "For light polarised in the direction in which the crystal conducts best, the ε₂ of the transitions between bands is already over 1 at 0.3 eV, the lowest energy that is looked at, so no onset is given.", "The absorption of a small sphere of it in water has no strong, clear peak between 0.5 and 5 eV, but rises to 84 μm² per μm³ by 5 eV. The sphere's plasmon needs ε₁ near −3.5 and a small ε₂.", "From 5.42 eV to 5.80 eV, ε₁ is negative for one polarisation and positive for another, and that is the widest of several such stretches. But to count as hyperbolic it has to be larger in size than ε₂ in both, and no such range is 0.05 eV wide. Within that stretch it comes nearest at 5.61 eV, where ε is −0.25 + 4.5i at 10° from c and 0.24 + 4.5i nearly perpendicular to the bc plane."]}, "run_times": {"this_property": ["r²SCAN single point with independent-particle optics (7 atoms, 576 k-points, 113 bands, k·p interpolation between the k-points): 2.7 min on 4 vCPUs (AMD EPYC)."]}}